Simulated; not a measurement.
{"formula": "Na2CdNiCl6", "space_group": "R3", "property": "magnetic ground state among collinear orders", "method": {"name": "r²SCAN+U (U = 2.4 eV on Ni)", "program": "dft", "known_error": "On oxides and halides with a U in our tests, it told rightly whether a magnet has a net moment or is an antiferromagnet in 158 of 184, missed measured ordered moments by 0.3 μB on average, and gave an order to 10 of 11 that really have none. Its competing phases and elements may have used any of our builds. Put on one zero, their energies agreed within 0.13 meV per atom in nine of ten, but about one magnetic run in fifty ended in another state."}, "notes": ["The moments are spins alone, and a site's is that within a sphere whose radius is about 0.4 of its atom's shortest bond.", "A label such as Cl1 counts that element's sites, in the structure's order.", "In our tests on five chlorides and bromides, the gap in r²SCAN with a U was up to 1.5 eV too narrow."], "caution": "Some of these results are doubtful; see the notes after them.", "structure": {"cell": {"a": 6.694, "c": 17.445}, "sites": [["Na", "3a", 0, 0, 0], ["Na", "3a", 0, 0, 0.4953], ["Cd", "3a", 0, 0, 0.2035], ["Ni", "3a", 0, 0, 0.6999], ["Cl", "9b", 0.008, 0.389, 0.442], ["Cl", "9b", 0.0602, 0.7025, 0.2811]], "relaxed_in": "r²SCAN+U (U = 2.4 eV on Ni)", "starting_structure": "a calculated one from the Alexandria database"}, "values": {"magnetic_order": "antiferromagnetic", "kind_of_order_is_decided_in_this_method": true, "net_moment_μB_per_formula_unit": 0.0, "site_moments_μB": {"Ni": [1.7, -1.7], "Cl1": [0.03, -0.03], "Cl2": [0.03, -0.03]}, "list_of_orders": [{"order": "the ground state's order (spins opposed in none of the Ni–Ni pairs at 6.69 Å and all at 6.98 Å)", "energy_meV_per_magnetic_atom": -2.3}, {"order": "spins opposed in 2/3 of the Ni–Ni pairs at 6.69 Å and 2/3 at 6.98 Å", "energy_meV_per_magnetic_atom": -2.2}, {"order": "spins opposed in 2/3 of the Ni–Ni pairs at 6.69 Å and 1/3 at 6.98 Å", "energy_meV_per_magnetic_atom": -1.4}, {"order": "parallel spins", "energy_meV_per_magnetic_atom": 0}]}, "ground_state": {"method": "r²SCAN+U", "program": "dft", "energy_above_hull_meV_per_atom": 49}, "notes_on_the_results": {"notes": ["By their coarse meshes of k-points, the list's energies can be several meV off.", "Spins are parallel out to 6.69 Å, and opposed in all of the Ni–Ni pairs at 6.98 Å and in all at 9.67 Å. The spins form alternating (001) layers, 5.8 Å apart. With its spins parallel, the net moment is 2.00 μB per formula unit, which counts the spin outside the spheres too.", "This is the lowest state found from five collinear starts. The list's distances and energies, per Ni, are from rougher runs with fewer k-points, on the structure relaxed from parallel spins. With the full k-points, and relaxed only where that promised a gain, this state lies 2.3 meV per Ni below parallel spins. Relaxing this order promised next to no gain, so its structure is the one to which the parallel start relaxed. The list leaves out the state without moments, which lies at +2256."]}}